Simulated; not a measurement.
{"material": "amorphous Ca₀.₉Hf₀.₁O₁.₁ on monolayer WS₂", "family": "amorphous insulators on monolayer channels", "design": {"channel": "WS2", "host": "Ca", "guest": "Hf", "share": 0.1, "nitrogen": 0}, "what": "one cell of amorphous Ca₀.₉Hf₀.₁O₁.₁", "formula": "Ca47Hf5O57", "method": "Quenched from the melt with the learned potential PET-MAD, which also gave the vibrations, and relaxed with its cell in r²SCAN (our DFT code). The gap with vibrations is from one snapshot, so its difference from the gap at rest is noisy. A gap is at Γ. It passes over one filled level for every 20 anions, and up to as many empty ones that are spread over fewer than ten atoms. Our DFT code is version 0.2.0, and VASP is version 6.6.1, in our patched build r10. PET-MAD gives forces in two ways, as the gradient of its energy and by a quicker direct prediction, which needn't agree with it. This cell was quenched with the gradient, and the glasses in the method's own check against measurements with the direct forces. The optical permittivity is from r²SCAN in VASP.", "check_against_measurements": {"summary": "This method failed its check, against 20 barriers for holes by photoemission on MoS₂ and WS₂ of one or more layers. A change of insulator was 1.31 eV off (root mean square), where 0.5 was allowed and predicting no change gives 1.28. The values were 1.0 eV off, and the worst, one each of TiO₂ and ZnO, 2.5 eV. Three changes of channel on silica were 0.95 eV off, against 0.57. Six conduction edges by internal photoemission were from 0.4 eV too low to 1.4 eV too high. These figures are from before hydrogen was tethered to the anions in the melt. The channel's gap, which the barrier for electrons subtracts, is unchecked, as are the density, the permittivity and the bonds.", "properties": {}}, "caveats": ["By our own rule, a cell is partly crystallised if its cations' strongest Bragg peak is over half a perfect crystal's. Glassy ones have 0.15 to 0.4 of it, and some lie between.", "The hybrid's gaps of these glasses can miss those of real films by about 2 eV either way. Silica's is 9.9 eV against a measured 8.9 (Afanas'ev and Stesmans, 2000)."], "quench_ps": 13.8, "partly_crystallised": false, "density_g_cm3": 3.6, "optical_permittivity_zz": 3.347, "gap_ev": {"r2scan": 3.295, "hse06": 4.244, "dielectric_dependent_pbe0": 5.391, "dielectric_dependent_pbe0_with_vibrations": 5.373}, "cations": {"Ca": {"anions_around": 5.319, "median_bond_angstrom": 2.346}, "Hf": {"anions_around": 5.4, "median_bond_angstrom": 2.065}}, "largest_force_left_ev_angstrom": 0.053, "structure_from_learned_potential": {"lattice_angstrom": [[11.939, 0.0, 0.0], [0.0, 11.939, 0.0], [0.0, 0.0, 11.939]], "sites_fractional": [["Ca", 0.5664, 0.951, 0.3111], ["Ca", 0.7236, 0.7858, 0.8], ["Ca", 0.5191, 0.46, 0.4507], ["O", 0.4058, 0.03, 0.2623], ["Ca", 0.7115, 0.0032, 0.6016], ["O", 0.3816, 0.6158, 0.8264], ["Ca", 0.5081, 0.2737, 0.7661], ["O", 0.9588, 0.9825, 0.0333], ["O", 0.037, 0.2752, 0.1135], ["O", 0.8846, 0.1819, 0.9037], ["O", 0.1216, 0.034, 0.8119], ["Ca", 0.8718, 0.3238, 0.0432], ["O", 0.0967, 0.2894, 0.4738], ["O", 0.3248, 0.3131, 0.7194], ["O", 0.8644, 0.6865, 0.9526], ["O", 0.72, 0.9296, 0.9332], ["Ca", 0.8917, 0.5694, 0.552], ["O", 0.2555, 0.8047, 0.2902], ["Ca", 0.0903, 0.9307, 0.1554], ["Ca", 0.1559, 0.6821, 0.6115], ["Ca", 0.4174, 0.7713, 0.7015], ["Ca", 0.2733, 0.2651, 0.5431], ["O", 0.5235, 0.4122, 0.8992], ["Ca", 0.08, 0.1455, 0.9828], ["O", 0.1575, 0.4955, 0.2353], ["O", 0.4257, 0.5713, 0.3013], ["Hf", 0.5789, 0.6398, 0.2458], ["Ca", 0.1178, 0.4306, 0.0449], ["Ca", 0.7982, 0.8253, 0.3193], ["O", 0.2295, 0.7578, 0.0231], ["O", 0.84, 0.9483, 0.4677], ["Ca", 0.4578, 0.0045, 0.5932], ["O", 0.3687, 0.9691, 0.7623], ["O", 0.7209, 0.7102, 0.1551], ["Ca", 0.2514, 0.9157, 0.9067], ["O", 0.2204, 0.0242, 0.0597], ["Ca", 0.2716, 0.9804, 0.39], ["O", 0.9814, 0.6955, 0.6665], ["Ca", 0.0712, 0.2151, 0.2801], ["O", 0.3242, 0.844, 0.5431], ["Ca", 0.9786, 0.5777, 0.2717], ["Ca", 0.3914, 0.7224, 0.4225], ["O", 0.7235, 0.9715, 0.2068], ["O", 0.358, 0.3439, 0.3994], ["Hf", 0.7589, 0.5814, 0.0307], ["O", 0.2188, 0.5047, 0.6103], ["Ca", 0.3923, 0.4942, 0.6792], ["Ca", 0.5337, 0.0136, 0.8502], ["Hf", 0.9124, 0.8248, 0.5828], ["O", 0.9541, 0.4039, 0.6575], ["O", 0.5736, 0.3948, 0.6352], ["O", 0.5872, 0.1222, 0.6916], ["Ca", 0.2772, 0.1478, 0.7984], ["Ca", 0.3878, 0.1064, 0.0788], ["O", 0.1037, 0.5412, 0.8732], ["O", 0.7558, 0.6268, 0.6867], ["O", 0.9078, 0.203, 0.3716], ["O", 0.8297, 0.2113, 0.5942], ["O", 0.2168, 0.7664, 0.7783], ["O", 0.1004, 0.0266, 0.3198], ["O", 0.8657, 0.4959, 0.1367], ["Ca", 0.7834, 0.0694, 0.0467], ["Ca", 0.9877, 0.0537, 0.4658], ["Ca", 0.3504, 0.3474, 0.9482], ["O", 0.1762, 0.2936, 0.9079], ["Ca", 0.9324, 0.0023, 0.8426], ["Ca", 0.1691, 0.4737, 0.4321], ["Ca", 0.6454, 0.2401, 0.5466], ["O", 0.7914, 0.4528, 0.9052], ["O", 0.6362, 0.6579, 0.9245], ["O", 0.8962, 0.4431, 0.4085], ["Hf", 0.9342, 0.3132, 0.5024], ["O", 0.4604, 0.9419, 0.0081], ["O", 0.0615, 0.8889, 0.5404], ["Ca", 0.4799, 0.5806, 0.9891], ["Ca", 0.6044, 0.8293, 0.0437], ["Ca", 0.644, 0.5143, 0.782], ["Ca", 0.2042, 0.943, 0.657], ["O", 0.8428, 0.9086, 0.7061], ["O", 0.6578, 0.5576, 0.3707], ["O", 0.8309, 0.726, 0.4745], ["Ca", 0.4696, 0.2062, 0.3264], ["O", 0.2945, 0.5194, 0.0299], ["O", 0.969, 0.7798, 0.2291], ["O", 0.6185, 0.508, 0.1268], ["O", 0.2878, 0.0858, 0.5502], ["O", 0.6266, 0.3028, 0.3702], ["Ca", 0.1367, 0.399, 0.7461], ["Ca", 0.3532, 0.8735, 0.1404], ["Ca", 0.8397, 0.2954, 0.7668], ["Ca", 0.5887, 0.3298, 0.0601], ["O", 0.0732, 0.6304, 0.4405], ["O", 0.426, 0.2837, 0.1419], ["O", 0.5907, 0.856, 0.6626], ["O", 0.5911, 0.0755, 0.4464], ["O", 0.5732, 0.7733, 0.3583], ["O", 0.4335, 0.175, 0.9088], ["Ca", 0.7437, 0.1421, 0.3087], ["Ca", 0.3404, 0.4204, 0.229], ["O", 0.4685, 0.6256, 0.5681], ["Hf", 0.2325, 0.6467, 0.8967], ["Ca", 0.2723, 0.6471, 0.1781], ["Ca", 0.0876, 0.7993, 0.3719], ["Ca", 0.866, 0.8248, 0.0716], ["Ca", 0.7467, 0.4174, 0.2815], ["Ca", 0.9238, 0.5867, 0.809], ["Ca", 0.6452, 0.6971, 0.5355], ["O", 0.4694, 0.719, 0.1318], ["O", 0.7356, 0.2381, 0.1375]]}, "structure_after_r2scan": {"lattice_angstrom": [[12.076, 0.192, -0.166], [0.192, 12.025, -0.061], [-0.166, -0.061, 11.719]], "sites_fractional": [["Ca", 0.5685, 0.9514, 0.3114], ["Ca", 0.7261, 0.7813, 0.802], ["Ca", 0.5228, 0.4599, 0.4511], ["O", 0.4062, 0.0316, 0.2659], ["Ca", 0.7075, 0.9968, 0.6045], ["O", 0.3786, 0.6171, 0.8251], ["Ca", 0.5098, 0.2713, 0.7688], ["O", 0.9569, 0.9765, 0.0272], ["O", 0.0428, 0.2792, 0.115], ["O", 0.8902, 0.1812, 0.9043], ["O", 0.1279, 0.038, 0.809], ["Ca", 0.8729, 0.3218, 0.0473], ["O", 0.0985, 0.29, 0.4726], ["O", 0.3268, 0.3176, 0.724], ["O", 0.8573, 0.6834, 0.9522], ["O", 0.7094, 0.9251, 0.937], ["Ca", 0.8813, 0.5713, 0.5486], ["O", 0.2552, 0.8056, 0.2898], ["Ca", 0.0923, 0.9234, 0.1478], ["Ca", 0.1441, 0.6776, 0.6164], ["Ca", 0.4191, 0.7711, 0.7022], ["Ca", 0.2759, 0.2715, 0.5418], ["O", 0.5232, 0.4099, 0.9014], ["Ca", 0.0856, 0.1509, 0.9797], ["O", 0.1584, 0.505, 0.232], ["O", 0.4299, 0.5698, 0.299], ["Hf", 0.5791, 0.6389, 0.2474], ["Ca", 0.1182, 0.4339, 0.0442], ["Ca", 0.7988, 0.827, 0.317], ["O", 0.2272, 0.7624, 0.0241], ["O", 0.8414, 0.9509, 0.468], ["Ca", 0.4571, 0.0033, 0.5939], ["O", 0.372, 0.9654, 0.7622], ["O", 0.7189, 0.709, 0.1583], ["Ca", 0.2591, 0.9181, 0.9072], ["O", 0.219, 0.0253, 0.0637], ["Ca", 0.2735, 0.9838, 0.3905], ["O", 0.9729, 0.692, 0.6685], ["Ca", 0.0713, 0.2061, 0.2812], ["O", 0.3342, 0.8549, 0.5374], ["Ca", 0.9764, 0.587, 0.2658], ["Ca", 0.3915, 0.7229, 0.4215], ["O", 0.7222, 0.972, 0.2051], ["O", 0.365, 0.3437, 0.4018], ["Hf", 0.7569, 0.5802, 0.0312], ["O", 0.217, 0.5035, 0.6059], ["Ca", 0.3905, 0.4943, 0.6771], ["Ca", 0.5338, 0.0107, 0.8534], ["Hf", 0.9112, 0.8254, 0.5828], ["O", 0.957, 0.4064, 0.6586], ["O", 0.5709, 0.3899, 0.6365], ["O", 0.5882, 0.1185, 0.6939], ["Ca", 0.2806, 0.1466, 0.787], ["Ca", 0.3841, 0.1069, 0.0798], ["O", 0.1059, 0.5478, 0.8685], ["O", 0.7517, 0.6179, 0.6873], ["O", 0.9108, 0.2017, 0.3703], ["O", 0.8356, 0.2155, 0.5939], ["O", 0.2171, 0.7702, 0.7752], ["O", 0.0978, 0.0183, 0.3225], ["O", 0.8652, 0.4945, 0.1386], ["Ca", 0.7842, 0.0677, 0.0409], ["Ca", 0.9861, 0.0518, 0.4696], ["Ca", 0.3498, 0.3466, 0.9429], ["O", 0.1751, 0.2963, 0.907], ["Ca", 0.9453, 0.0048, 0.8369], ["Ca", 0.1542, 0.4752, 0.4284], ["Ca", 0.6489, 0.2371, 0.5493], ["O", 0.7929, 0.4514, 0.9041], ["O", 0.6312, 0.6563, 0.9234], ["O", 0.9028, 0.4439, 0.4065], ["Hf", 0.9379, 0.3137, 0.5022], ["O", 0.453, 0.9399, 0.0086], ["O", 0.0605, 0.8832, 0.5472], ["Ca", 0.4791, 0.5777, 0.9884], ["Ca", 0.5985, 0.825, 0.0435], ["Ca", 0.6411, 0.5115, 0.7804], ["Ca", 0.2082, 0.9402, 0.6552], ["O", 0.8433, 0.9056, 0.7108], ["O", 0.6598, 0.5575, 0.3775], ["O", 0.8203, 0.7312, 0.4775], ["Ca", 0.4748, 0.2068, 0.3277], ["O", 0.2946, 0.5219, 0.0268], ["O", 0.9665, 0.7818, 0.2273], ["O", 0.6225, 0.5068, 0.1283], ["O", 0.2864, 0.092, 0.5584], ["O", 0.6314, 0.3021, 0.369], ["Ca", 0.1391, 0.4019, 0.7441], ["Ca", 0.3535, 0.8741, 0.1449], ["Ca", 0.8465, 0.2991, 0.768], ["Ca", 0.5866, 0.3285, 0.0666], ["O", 0.0653, 0.6372, 0.439], ["O", 0.4256, 0.2831, 0.143], ["O", 0.5915, 0.8545, 0.6632], ["O", 0.5949, 0.0767, 0.4462], ["O", 0.5673, 0.7741, 0.3586], ["O", 0.4323, 0.1724, 0.908], ["Ca", 0.746, 0.1408, 0.3095], ["Ca", 0.3392, 0.4212, 0.2313], ["O", 0.4688, 0.625, 0.5705], ["Hf", 0.2321, 0.6502, 0.8963], ["Ca", 0.2744, 0.6485, 0.1775], ["Ca", 0.0901, 0.8049, 0.3708], ["Ca", 0.859, 0.8269, 0.0677], ["Ca", 0.7494, 0.4179, 0.2839], ["Ca", 0.9205, 0.5807, 0.8084], ["Ca", 0.6415, 0.6976, 0.5366], ["O", 0.4682, 0.7175, 0.1305], ["O", 0.739, 0.2354, 0.1352]]}, "run_times": ["r²SCAN and HSE06 on the channel in our DFT code, 2 runs (3 to 12 atoms): 22 to 28 s each on 16 vCPUs (AMD EPYC, Intel Xeon).", "melt and quench of the film with PET-MAD, 16 runs (134 atoms): 1,452 to 2,256 s each on 4 vCPUs (AMD EPYC, Intel Xeon).", "relaxation of the sheet on the film with PET-MAD and D3, 16 runs (170 atoms): 357 to 1,421 s each on 4 vCPUs (AMD EPYC, Intel Xeon).", "r²SCAN+rVV10 relaxation of the stack in our DFT code, 16 runs (170 atoms): 91 to 228 s each on 16 vCPUs (AMD EPYC, Intel Xeon).", "melt, quench and vibrations of the glass with PET-MAD, on its energy's gradient, 6 runs (109 atoms): 3,673 to 3,803 s each on 4 vCPUs (AMD EPYC).", "r²SCAN relaxation of the glass in our DFT code, 6 runs (109 atoms): 80 to 2,000 s each on 16 vCPUs (AMD EPYC, Intel Xeon).", "levels of the glass in our DFT code, once with HSE06 and twice with dielectric-dependent PBE0, 6 runs (109 atoms): 350 to 1,003 s each on 16 vCPUs (AMD EPYC, Intel Xeon)."]}